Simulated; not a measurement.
{"formula": "Sr2Bi2O2Se3", "space_group": "C2/m", "property": "spin–orbit splittings at the band edges", "method": {"name": "r²SCAN with spin–orbit coupling", "program": "dft", "known_error": "In our tests on 11 semiconductors with no atom heavier than tellurium, r²SCAN's split-off energies were typically 5% under the measured ones (in Carrier and Wei, arXiv:cond-mat/0403409), while its gaps are usually too narrow, and its spin splittings have had only one test against measurement (Sakano et al., arXiv:1205.3005)."}, "notes": ["The bands, and so the gap, were made self-consistent with spin–orbit coupling, with no atom moved.", "The crystal has an inversion, which with time reversal keeps every level twofold, so no band's spins are split.", "Coordinates of k are in the reciprocal axes of the conventional cell.", "The remaining notes are on the crystal's structure and ground state.", "Without spin–orbit coupling, the gap in r²SCAN of a compound of Pb, Bi or Po can be far wider than the real one, as it is in PbTe and Bi₂Te₃.", "With spin–orbit coupling a gap in r²SCAN is usually too narrow, so it needn't be nearer the real one than the gap without."], "values": {"r²SCAN_gap_without_the_coupling_eV": 1.48, "r²SCAN_gap_with_the_coupling_eV": 1.03, "valence_top_at": "zone-boundary point k = (1, 0, 0)", "conduction_bottom_at": "Γ", "valence_spin_splitting_meV": 0, "valence_spin_splitting_coefficient_α_eV_Å": 0, "conduction_spin_splitting_meV": 0, "conduction_spin_splitting_coefficient_α_eV_Å": 0}, "structure": {"cell": {"a": 13.566, "b": 4.101, "c": 9.581, "beta": 123.17}, "sites": [["Sr", "4i", 0.1069, 0, 0.3977], ["Bi", "4i", 0.3086, 0, 0.8624], ["O", "4i", 0.3126, 0, 0.6479], ["Se", "2a", 0, 0, 0], ["Se", "4i", 0.3714, 0, 0.2858]], "relaxed_in": "r²SCAN", "starting_structure": "a measured one from the Crystallography Open Database"}, "ground_state": {"method": "r²SCAN", "program": "dft", "energy_above_hull_meV_per_atom": 0, "magnetic_order": "none"}, "notes_on_the_results": {"notes": ["Without the coupling, neither edge is a threefold level that lies clear of the other bands, so no split-off energy is given.", "The remaining notes are on the crystal's structure and ground state.", "The crystal's relaxation began in space group P2_1/c with 18 atoms in the primitive cell, and ended within 0.03 Å of the higher symmetry of space group C2/m."]}, "run_times": {"this_property": ["r²SCAN+SOC single point with band energies (9 atoms, 48 k-points, with a search for the band edges over many further k-points): 11 s on 16 vCPUs (AMD EPYC)."]}}